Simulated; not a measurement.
{"formula": "V2Rh3Cu", "space_group": "P2/m", "property": "magnetocrystalline anisotropy and orbital moments", "method": {"name": "r²SCAN with spin–orbit coupling, in the projected form, by second variation, summed by tetrahedra", "program": "dft", "known_error": "On 20 ferromagnetic metals in our tests, given their measured structures and orders, it had the measured easy direction for 16 and the anisotropy constant within a factor of two for 10, but another order can reverse its sign. r²SCAN has no unique form for spins that can tilt. On 60 random magnets with small cells, in the DFT code but with smearing, older PAW data and coarser k-meshes, the spin–orbit part in its multicollinear form, which we trust less, differed from the projected form's by a median of 21%, and had the other sign for 6. In the projected form, second variation came within 10% of self-consistent runs for 56 of the 58 of those that had both."}, "notes": ["The anisotropy is for 0 K, and includes the dipolar energy. We haven't tested the orbital moments against measurements.", "An element's sites are numbered as they come in the structure.", "The remaining notes are on the crystal's structure and ground state.", "r²SCAN can give a metal moments that are too large, or that the real one lacks, and can choose the wrong order."], "values": {"anisotropy_constant_MJ_per_m3": 0.019, "anisotropy_energy_meV_per_magnetic_atom": 0.0047, "easy_axis": "[1 0 −0.11]", "hard_axis": "[0.44 0 1]", "direction_is_clear_of_the_k_point_error": false, "orbital_moments_μB": {"spins along [1 0 −0.11]": {"V": 0.006, "Rh1": 0.01, "Rh2": 0.002}, "spins along b": {"V": -0.001, "Rh1": 0.016, "Rh2": 0.003}}}, "structure": {"cell": {"a": 4.433, "b": 2.785, "c": 6.545, "beta": 98.06}, "sites": [["V", "2m", 0.199, 0, 0.3178], ["Rh", "1b", 0, 0.5, 0], ["Rh", "2n", 0.3001, 0.5, 0.6469], ["Cu", "1d", 0.5, 0, 0]], "relaxed_in": "r²SCAN", "starting_structure": "a calculated one from the Alexandria database"}, "ground_state": {"method": "r²SCAN", "program": "dft", "energy_above_hull_meV_per_atom": 80, "magnetic_order": "antiferromagnetic"}, "notes_on_the_results": {"notes": ["In the calculated order, spins are parallel out to 2.78 Å, and opposed in all of the V–V pairs at 3.16 Å and in all at 3.32 Å. The real crystal's pattern can be another.", "Spin–orbit coupling is added to the collinear state by second variation. In r²SCAN the spin moments within atomic spheres are V ±0.89, Rh1 ±0.07 μB.", "The easiest direction comes out as [1 0 −0.11]. Spins along b cost 0.0047 meV per magnetic atom more, and along [0.44 0 1], the hardest, 0.0221. The barrier between the first two is K = 0.0187 MJ/m³, to within about 0.0219 from the k-points and how they are summed. K is too near its error, so which direction is easier isn't settled.", "In meV per magnetic atom, the energy along b less that along [1 0 −0.11] is made of +0.0121 from spin–orbit coupling in second variation with smearing, +0.0010 from removing the smearing and −0.0084 from the dipolar fields between the atoms (without a sample's shape). Half the change in each element's spin–orbit energy is V +0.0054, Rh +0.0149, Cu −0.0076. That splits what two elements cause together equally between them, and would add up to the first part if second order were exact.", "Orbital moments are means over a site's atoms, projected on orthogonalised (Löwdin) atomic orbitals, in second variation, and positive where parallel to the atom's spin.", "The dipolar part is summed over the spin density of the run without spin–orbit coupling. It leaves out each atom's field on itself, taking an atom to be all the points that lie nearest to it. With touching spheres as the atoms, it would be −0.0089 meV per magnetic atom, in place of −0.0084.", "In its projected form, r²SCAN sees the spin density only along the direction that is being tested, so a tilt of the spins away from that direction has no exchange field.", "The finest k-mesh has 2,184 points. The directions' energies are summed on it by tetrahedra, which have no smearing but converge more slowly with the k-mesh. The density, the spin and orbital moments and the elements' shares have a Gaussian smearing of 0.1 eV. The PAW data and the cutoff, of 495 eV, are the defaults of the DFT code."]}, "run_times": {"this_property": ["r²SCAN single point (12 atoms, 273 k-points, spin-polarised): 15 s on 8 vCPUs (Intel Xeon).", "NumPy and SciPy, dipolar sum over the spin density: 3 s on 8 vCPUs (Intel Xeon).", "r²SCAN single point with force-theorem magnetic anisotropy, continued from the converged state (12 atoms, 273 k-points, 2,184-point k-mesh for the non-self-consistent bands, spin-polarised): 4.8 min on 8 vCPUs (Intel Xeon).", "Together these used 41 vCPU-minutes."]}}